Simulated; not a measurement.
{"material": "Ba2Cu3P4", "space_group": "Ibam (72)", "method": "Plane-wave PAW DFT in our DFT code, on a perfect, fully ordered crystal, which may really be disordered, or stable only at another pressure or temperature. The main method, r²SCAN, relaxed it at 0 K within its space group, and searched its primitive cell for a lower electronic or magnetic state. Its Fermi surface is in r²SCAN, PBEsol, LAK (the meta-GGA of Lebeda, Aschebrock and Kümmel), HSE06 and r²SCAN with spin–orbit coupling, all from that structure and any moments, with no further search. Spin–orbit coupling is left out unless it's named. The interpolated bands were cut into sheets at a row of energies, for a thermal mean at 295 K, and Chambers's formula was summed over the electrons' semiclassical orbits on them, without magnetic breakdown. Except in any section on phonons, the scattering isn't calculated. Every state is assumed to have either the same mean free path λ or the same relaxation time, whose size then cancels from the weak-field Hall coefficient.", "definitions": "The Hall tensor R is that of E = (R B) × J, and is negative for electrons. Its mean is a third of its trace. The Hall density is 1/|eR|, from that mean, and counts the carriers only for a single round pocket. ρλ is the resistivity times an equal path, and its mean is that of the mean conductivity. The Hall mobility is the size of the mean R over the mean resistivity, so in an anisotropic metal it mixes directions. It's left out where the anisotropy is extreme, or puts it above the mobility for every choice of axes. The ballistic conductance is per area of the named plane. x lies along a, y in the plane of a and b, and z at right angles to both.", "tests": "Our tests, as shares of a Hall tensor's largest component (or of 0.5e-10 m³/C, if that is more), for assumed scattering: in the main method, finer meshes and sheets moved about 4,000 metals' tensors at 0 K by a median 0.3%, about one in 100 by over 10%, and the worst by 56%. Our own sum over the triangles stands in for the orbits where the usual sheets failed, where ρλ differs over tenfold between directions, or where the tensors at 0 and 295 K lie very far apart. In PBEsol, VASP with BoltzTraP2 repeated 131 cells of up to 8 atoms within a median 2.5% for equal paths and 5% for equal times, though a tenth were over about 20% off, and the worst 73%. The finer settings moved the mean transverse magnetoresistance at 100 T nm by a median 0.3% of itself and up to 20%, where it's over 0.001%. HSE06's k-mesh is twice as coarse as the others', and neither it nor the phonons' meshes were tested.", "lab_check": "Our Hall coefficients missed their lab check, which was fixed beforehand for equal paths. In 15 nonmagnetic compounds at room temperature, two of them silicides and none an aluminide, the main method's differed from the measured ones by a median 59%, with one sign wrong, and 5 of 14 elements' signs were wrong too. For equal times the compounds' differed by 57%, with no sign wrong. With the phonons' own scattering they differed by 39%, with no sign wrong, in the 14 that gave a value. Most of the measurements are of films or were read off figures, and three doubtful ones were left out. Other studies of three of our worst misses, which we looked for only afterwards, differ from those used by up to tenfold and lie nearer to ours, so these figures may overstate our errors up to twofold.", "doubts": ["Some of these results are doubtful; see the notes after them."], "with_the_phonons'_scattering": "Its phonons weren't calculated, so its stability is unchecked too.", "Hall_coefficient_at_295_K_for_assumed_scattering_1e-10_m3_C": {"r²SCAN": {"equal_mean_free_paths": {"field along a": 8.96, "field along b": 9.29, "field along c": 11.1, "mean": 9.79}, "equal_relaxation_times": {"field along a": 7.58, "field along b": 10.2, "field along c": 10.4, "mean": 9.38}}, "PBEsol": {"equal_mean_free_paths": {"field along a": 9.1, "field along b": 8.34, "field along c": 10.5, "mean": 9.32}, "equal_relaxation_times": {"field along a": 7.01, "field along b": 9.58, "field along c": 9.45, "mean": 8.68}}, "LAK": {"equal_mean_free_paths": {"field along a": 8.74, "field along b": 9.97, "field along c": 11.4, "mean": 10.0}, "equal_relaxation_times": {"field along a": 8.77, "field along b": 10.6, "field along c": 11.3, "mean": 10.2}}, "HSE06": {"equal_mean_free_paths": {"field along a": 8.05, "field along b": 9.9, "field along c": 11.7, "mean": 9.88}, "equal_relaxation_times": {"field along a": 8.04, "field along b": 10.8, "field along c": 10.9, "mean": 9.94}}, "r²SCAN with spin–orbit coupling": {"equal_mean_free_paths": {"field along a": 8.99, "field along b": 9.32, "field along c": 11.1, "mean": 9.8}, "equal_relaxation_times": {"field along a": 7.66, "field along b": 10.2, "field along c": 10.4, "mean": 9.41}}}, "its_mean_for_equal_paths": {"sign": "All 5 methods with a value have it positive, though they share that assumption.", "range_across_methods_1e-10_m3_C": 0.68, "as_percent_of_their_mean_size": 7.0}, "from_that_mean": {"r²SCAN": {"sign": "as of holes", "Hall_density_1e22_per_cm3": 0.638, "Hall_density_per_atom": 0.127, "Hall_mobility_for_each_nm_of_path_cm2_V_s": 3.33}, "PBEsol": {"sign": "as of holes", "Hall_density_1e22_per_cm3": 0.67, "Hall_density_per_atom": 0.133, "Hall_mobility_for_each_nm_of_path_cm2_V_s": 3.21}, "LAK": {"sign": "as of holes", "Hall_density_1e22_per_cm3": 0.621, "Hall_density_per_atom": 0.123, "Hall_mobility_for_each_nm_of_path_cm2_V_s": 3.36}, "HSE06": {"sign": "as of holes", "Hall_density_1e22_per_cm3": 0.632, "Hall_density_per_atom": 0.126, "Hall_mobility_for_each_nm_of_path_cm2_V_s": 3.3}, "r²SCAN with spin–orbit coupling": {"sign": "as of holes", "Hall_density_1e22_per_cm3": 0.637, "Hall_density_per_atom": 0.126, "Hall_mobility_for_each_nm_of_path_cm2_V_s": 3.34}}, "by_band_in_r²SCAN_for_equal_paths": {"about": "The bands near the Fermi level, upwards in energy, but for those with next to no part. Two that a screw axis sticks together on a face of the zone count as one.", "bands": [{"percent_of_the_conductivity": 40.2, "part_of_the_mean_Hall_coefficient_1e-10_m3_C": 8.58}, {"percent_of_the_conductivity": 59.8, "part_of_the_mean_Hall_coefficient_1e-10_m3_C": 1.21}]}, "magnetoresistance": {"about": "The rise of the resistivity in a field, in % and to no finer than 0.001, for equal paths. It depends only on the field times the path. A mean is over fields and currents along x, y and z. These values have no lab check.", "transverse_mean": {"r²SCAN": {"100 T nm": 1.1, "1000 T nm": 26.0}, "PBEsol": {"100 T nm": 1.2, "1000 T nm": 28.0}, "LAK": {"100 T nm": 1.0, "1000 T nm": 24.0}, "HSE06": {"100 T nm": 1.1, "1000 T nm": 25.0}, "r²SCAN with spin–orbit coupling": {"100 T nm": 1.0, "1000 T nm": 26.0}}, "longitudinal_mean": {"r²SCAN": {"100 T nm": 0.29, "1000 T nm": 8.2}, "PBEsol": {"100 T nm": 0.38, "1000 T nm": 10.0}, "LAK": {"100 T nm": 0.23, "1000 T nm": 7.0}, "HSE06": {"100 T nm": 0.24, "1000 T nm": 6.8}, "r²SCAN with spin–orbit coupling": {"100 T nm": 0.29, "1000 T nm": 8.2}}, "in_r²SCAN_at_100_T_nm": {"field along x": {"current along x": 0.18, "current along y": 2.6, "current along z": 0.71}, "field along y": {"current along x": 0.39, "current along y": 0.3, "current along z": 0.56}, "field along z": {"current along x": 0.34, "current along y": 1.9, "current along z": 0.4}}}, "Fermi_surface": {"r²SCAN": {"rho_lambda_1e-16_ohm_m2": {"along a": 23.6, "along b": 39.2, "along c": 29.1, "mean": 29.4}, "mean_speed_1e5_m_s": 5.02, "ballistic_conductance_1e15_S_m2": {"(001)": 0.252, "(100)": 0.275, "(010)": 0.217, "(110)": 0.266, "(101)": 0.277, "(011)": 0.239, "(111)": 0.267}}, "PBEsol": {"rho_lambda_1e-16_ohm_m2": {"along a": 24.2, "along b": 36.5, "along c": 28.8, "mean": 29.0}, "mean_speed_1e5_m_s": 4.92, "ballistic_conductance_1e15_S_m2": {"(001)": 0.257, "(100)": 0.272, "(010)": 0.227, "(110)": 0.269, "(101)": 0.277, "(011)": 0.244, "(111)": 0.268}}, "LAK": {"rho_lambda_1e-16_ohm_m2": {"along a": 23.0, "along b": 43.4, "along c": 29.7, "mean": 29.9}, "mean_speed_1e5_m_s": 4.9, "ballistic_conductance_1e15_S_m2": {"(001)": 0.243, "(100)": 0.28, "(010)": 0.203, "(110)": 0.262, "(101)": 0.274, "(011)": 0.232, "(111)": 0.263}}, "HSE06": {"rho_lambda_1e-16_ohm_m2": {"along a": 23.6, "along b": 40.9, "along c": 29.9, "mean": 29.9}, "mean_speed_1e5_m_s": 5.75, "ballistic_conductance_1e15_S_m2": {"(001)": 0.245, "(100)": 0.275, "(010)": 0.209, "(110)": 0.262, "(101)": 0.271, "(011)": 0.232, "(111)": 0.261}}, "r²SCAN with spin–orbit coupling": {"rho_lambda_1e-16_ohm_m2": {"along a": 23.6, "along b": 39.4, "along c": 29.1, "mean": 29.4}, "mean_speed_1e5_m_s": 5.01, "ballistic_conductance_1e15_S_m2": {"(001)": 0.251, "(100)": 0.275, "(010)": 0.216, "(110)": 0.266, "(101)": 0.276, "(011)": 0.238, "(111)": 0.266}}}, "at_0_K": {"Hall_coefficient_1e-10_m3_C": {"r²SCAN": {"equal_mean_free_paths": {"field along a": 8.89, "field along b": 9.87, "field along c": 11.9, "mean": 10.2}, "equal_relaxation_times": {"field along a": 7.42, "field along b": 10.1, "field along c": 10.5, "mean": 9.35}}}, "largest_change_of_a_component_with_finer_meshes_and_sheets_in_r²SCAN": {"equal_mean_free_paths": {"1e-10_m3_C": 0.021, "percent_of_the_largest_component": 0.2}, "equal_relaxation_times": {"1e-10_m3_C": 0.018, "percent_of_the_largest_component": 0.2}}}, "copper_calculated_likewise": {"Hall_coefficient_at_295_K_1e-10_m3_C": {"with_the_phonons'_scattering": {"r²SCAN": -0.399, "PBEsol": -0.389, "RPBE": -0.477}, "equal_mean_free_paths": {"r²SCAN": -0.357, "PBEsol": -0.358, "LAK": -0.35, "HSE06": -0.375}, "equal_relaxation_times": {"r²SCAN": -0.452, "PBEsol": -0.453, "LAK": -0.444, "HSE06": -0.472}}, "transverse_magnetoresistance_at_100_T_nm_percent": {"r²SCAN": 0.027, "PBEsol": 0.027, "LAK": 0.027, "HSE06": 0.028}}, "structure_in_r²SCAN": {"conventional_cell": {"lengths_A": [9.3416, 12.3629, 6.1893], "angles_deg": [90.0, 90.0, 90.0]}, "primitive_vectors_A": [[-4.6708, 6.1815, 3.0947], [4.6708, -6.1815, 3.0947], [4.6708, 6.1815, -3.0947]], "fractional_sites": [["Ba", 0.3911, 0.2021, 0.5932], ["Ba", 0.6089, 0.7979, 0.4068], ["Ba", 0.8911, 0.2979, 0.189], ["Ba", 0.1089, 0.7021, 0.811], ["Cu", 0.25, 0.25, 0.0], ["Cu", 0.75, 0.75, 0.0], ["Cu", 0.469, 0.25, 0.219], ["Cu", 0.031, 0.25, 0.781], ["Cu", 0.531, 0.75, 0.781], ["Cu", 0.969, 0.75, 0.219], ["P", 0.1215, 0.1323, 0.2537], ["P", 0.8785, 0.8677, 0.7463], ["P", 0.6215, 0.3677, 0.9892], ["P", 0.3785, 0.6323, 0.0108], ["P", 0.6611, 0.1328, 0.7939], ["P", 0.3389, 0.8672, 0.2061], ["P", 0.1611, 0.3672, 0.5283], ["P", 0.8389, 0.6328, 0.4717]]}, "notes_on_the_results": {"doubts": ["In HSE06 the program warned of a possible lower state, with a gap or unpaired spins, though true metals can get that warning too. None was searched for."]}, "run_times": ["relaxation of the crystal in our DFT code, with no result as it ran out of memory: 574 s on 32 vCPUs (AMD EPYC).", "r²SCAN relaxation of the crystal, with a search for lower electronic states, in our DFT code (18 atoms): 125 s on one H100.", "r²SCAN Fermi sheets at 295 K, with their orbits in a magnetic field, in our DFT code (18 atoms): 390 s on 16 vCPUs (Intel Xeon).", "r²SCAN Fermi sheets at 0 K, with their orbits in a magnetic field, in our DFT code, 2 runs (18 atoms): 88 to 125 s each on 16 vCPUs (AMD EPYC, Intel Xeon).", "PBEsol Fermi sheets at 295 K, with their orbits in a magnetic field, in our DFT code (18 atoms): 166 s on 16 vCPUs (AMD EPYC).", "LAK Fermi sheets at 295 K, with their orbits in a magnetic field, in our DFT code (18 atoms): 349 s on 16 vCPUs (AMD EPYC).", "HSE06 Fermi sheets at 295 K, with their orbits in a magnetic field, in our DFT code (18 atoms): 372 s on 16 vCPUs (AMD EPYC).", "r²SCAN with spin–orbit coupling Fermi sheets at 295 K, with their orbits in a magnetic field, in our DFT code (18 atoms): 660 s on 16 vCPUs (Intel Xeon)."]}